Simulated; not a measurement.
{"formula": "MoRhPt", "space_group": "Imm2", "property": "electric field gradients and quadrupole couplings", "method": {"name": "r²SCAN", "program": "dft", "known_error": "These runs use's own PAW data, which differ from the ground state's."}, "notes": ["The gradients are for atoms at rest. Vzz is the tensor's principal value of largest size. A coupling is the size of eQVzz/h, for the isotope's tabulated quadrupole moment Q (Stone, IAEA, INDC(NDS)-0833, 2021).", "Spin–orbit coupling is left out, which can move the gradients at and beside Pt. In our tests it moved some heavy elements' by next to nothing, and Bi's in Bi₂Se₃ by over half.", "We haven't compared a gradient at Pt with measurement, so the known error doesn't cover it."], "caution": "Some of these results are doubtful; see the notes after them.", "structure": {"cell": {"a": 2.731, "b": 3.887, "c": 8.294}, "sites": [["Mo", "2a", 0, 0, 0], ["Rh", "2a", 0, 0, 0.3414], ["Pt", "2a", 0, 0, 0.6692]], "relaxed_in": "r²SCAN", "starting_structure": "a calculated one from the Alexandria database"}, "values": {"sites": {"Mo": {"Vzz_1e21_V_per_m2": -2.78, "asymmetry": 0.06, "isotope": "95Mo", "quadrupole_coupling_size_MHz": 1.48, "highest_NQR_line_MHz": 0.443}, "Rh": {"Vzz_1e21_V_per_m2": 3.51, "asymmetry": 0.86}, "Pt": {"Vzz_1e21_V_per_m2": 6.05, "asymmetry": 0.55, "Vzz_axis": "along b"}}}, "ground_state": {"method": "r²SCAN", "program": "dft", "energy_above_hull_meV_per_atom": 1, "magnetic_order": "none"}, "notes_on_the_results": {"notes": ["By Löwdin's projections in the DFT code, Pt's d orbitals hold 8.84 electrons, and dxy + dx²−y² − (dxz + dyz)/2 − dz² is +0.01, with z along the axis of Vzz. These counts move charge from anions to cations, so they compare only between sites with like neighbours, and to about 0.03 electron. A positive imbalance makes Vzz more positive, but uneven p orbitals, which aren't counted, often outweigh it.", "The gradient at Pt is what is left of large parts that cancel.", "At Mo and Rh, a coarser mesh of k-points may change the gradient by up to a quarter, or by 0.04 × 10²¹ V/m² where it is small.", "Where the asymmetry is near 1, Vzz's sign and axis say little."]}, "run_times": {"this_property": ["r²SCAN single point with electric field gradients (3 atoms, 24,000 k-points): 2.5 min on 4 vCPUs (Intel Xeon).", "r²SCAN single point with electric field gradients on a coarser k-mesh as a check (3 atoms, 9,000 k-points): 82 s on 4 vCPUs (Intel Xeon).", "r²SCAN single point (3 atoms, 4,608 k-points): 34 s on 4 vCPUs (AMD EPYC).", "Together these used 18 vCPU-minutes."]}}